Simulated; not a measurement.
{"formula": "Cu2MoS4", "space_group": "P-42m", "property": "point defect", "of": {"defect": "Tm on Cu's site"}, "method": {"name": "HSE06 supercell at one k-point, with the atoms held where r²SCAN+rVV10 left them after a search in PBEsol, and corrected for its size, with the 4f electrons of Tm held in the core, as many as Tm³⁺ has", "program": "VASP 6.6.1, with our DFT code for the band gap and the permittivities, and pydefect 0.10.1 for the correction", "known_error": "This sort of defect wasn't checked systematically, but donors' levels deeper than 0.1 eV were 0.3 eV from measured ones on average, and anion vacancies' 0.5 eV; any level at which the 4f shell of Tm gains or loses an electron is missing, and so is any charge that needs one."}, "notes": ["Charges from +2 to 0 were calculated, in a supercell of 56 atoms whose images lie 10.7 Å apart. There, at one mean-value k-point, away from Γ, VASP relaxed 14 defect structures with PBEsol, and then, with r²SCAN+rVV10, the best at each charge that the defect held. A relaxation stops, often at its first step in the second functional, once it is predicted to gain under 4 meV more in the first or 8 meV in the second, and that gain is counted. One that runs out of steps may have up to 50 meV left. The size correction (after Kumagai and Oba) uses a static permittivity of 5.0 to 7.7 by axis.", "Each charge's spin was chosen at a k-point that splits degenerate levels, and in PBEsol unless another came close there, so a higher one may be the true one. Only the nearest neighbours are listed, so longer bonds may be left out.", "The remaining notes are on the crystal's structure and ground state.", "r²SCAN+rVV10 puts Cu's and Ag's filled d levels too high, so such a compound's gap is typically 0.6 to 1.1 eV too narrow, and can close."], "caution": "Some of these results are doubtful; see the notes after them.", "values": {"host_band_gap_eV": 1.83, "stable_charges": [2, 1, 0], "further_charges_may_be_stable": true, "transition_levels": [{"charges": "+2/+1", "above_valence_band_eV": 0.52, "below_conduction_band_eV": 1.31}, {"charges": "+1/0", "above_valence_band_eV": 1.41, "below_conduction_band_eV": 0.41}]}, "structure": {"cell": {"a": 5.36, "c": 5.166}, "sites": [["Cu", "2e", 0.5, 0, 0], ["Mo", "1a", 0, 0, 0], ["S", "4n", 0.2404, 0.2404, 0.2494]], "relaxed_in": "r²SCAN+rVV10", "starting_structure": "a calculated one from the Alexandria database"}, "ground_state": {"method": "r²SCAN+rVV10", "program": "our DFT code", "energy_above_hull_meV_per_atom": 75, "magnetic_order": "none"}, "notes_on_the_results": {"notes": ["VASP then ran HSE06 on three of the defect's structures and on the perfect cell, with the atoms held. Those are the states that were stable in r²SCAN or might become so, and the hybrid hasn't tested any other charge. The valence-band top is the perfect cell's highest level, moved by r²SCAN's step from its k-point to the true top, and the gap of 1.8 eV is HSE06's by our DFT code.", "As the Fermi level rises through the gap, the defect's charge goes from +2 to +1, then 0. (+2/+1) lies 0.52 eV above the valence-band top and 1.31 eV below the conduction-band bottom. (+1/0) lies 1.41 eV above the valence-band top and 0.41 eV below the conduction-band bottom. No negative state was found to be stable in the gap.", "Counting from the valence-band top, the study from r²SCAN+rVV10's energies, in the same gap, has (+2/+1) at 0.65 eV; (+1/0) at 1.46 eV.", "At a charge of +2, it has 5 S at 2.53 to 2.81 Å and 1 Mo at 3.08 Å, where Cu had 4 S at 2.29 Å and 2 Mo at 2.68 Å (of which 1 Mo is now 3.50 Å away and 1 S is now 3.29 Å away), and lies 1.8 Å off the site, and 2 S atoms have moved 0.7 to 0.8 Å off their sites. At a charge of +1, with one unpaired electron and 68% of the atoms' spin on one Mo, it has 6 S at 2.56 to 3.09 Å, 1 Mo at 3.01 Å and 1 Cu at 3.12 Å, where Cu had 4 S at 2.29 Å and 2 Mo at 2.68 Å (of which 1 Mo is now 3.41 Å away), and lies 1.7 Å off the site, and 2 S atoms have moved 0.7 to 0.9 Å off their sites. At a charge of 0, with two unpaired electrons and 69% of the atoms' spin on two Mo, it has 5 S at 2.55 to 2.89 Å and 1 Mo at 3.00 Å, where Cu had 4 S at 2.29 Å and 2 Mo at 2.68 Å (of which 1 Mo is now 3.22 Å away), and lies 1.4 Å off the site, and 2 S atoms have moved 0.8 to 1.0 Å off their sites.", "The 4f electrons of Tm are held in the core, so any band edge, level or trapping that they would bring is left out. No run was made at a negative charge, since the search stops where PBEsol shows no level of the defect's own for more electrons, so such a state isn't ruled out.", "The remaining notes are on the crystal's structure and ground state.", "Another structure of this formula, one built by analogy with a form of Cu₂WS₄, in space group I-42m, lies 7 meV per atom below the crystal."]}, "run_times": {"this_property": ["Our DFT code, r²SCAN single point, 2 runs (7 atoms): 6 s (54 k-points) and 12 s (250 k-points) on 4 vCPUs (AMD EPYC).", "Our DFT code, r²SCAN single point with band energies, 2 runs (7 atoms, 54 k-points): 8 s (bands at 62 k-points) and 10 s (bands at 24 k-points) on 4 vCPUs (AMD EPYC).", "Our DFT code, HSE06 single point with band energies (7 atoms, 108 k-points, bands at 7 k-points): 61 s on 16 vCPUs (AMD EPYC).", "Our DFT code, r²SCAN single point with band energies (7 atoms, 128 k-points, bands at 4 k-points): 7 s on 4 vCPUs (Intel Xeon).", "Our DFT code, r²SCAN DFPT Γ-point phonons, permittivity and Born charges with their ground state (7 atoms, 96 k-points, further k-points of its own for the field's response): 15 s on 16 vCPUs (AMD EPYC).", "pydefect, finite-size charge corrections, 11 runs: 2 to 3 s each on 4 vCPUs (AMD EPYC), summing to 26 s.", "Its runs, timed or not, include those on the perfect crystal, and the semilocal search for the defect's structures."]}}